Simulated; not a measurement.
{"formula": "PmCrWO6", "space_group": "P-31c", "property": "effective masses", "method": {"name": "r²SCAN+U without spin–orbit coupling or phonons, as the bare bands' conductivity masses, averaged over each edge's carriers at 300 K", "program": "Our DFT code and BoltzTraP2 26.3.1"}, "notes": ["A carrier's mass is the harmonic mean over directions.", "The distance to the next band is the least at one k-point, among the states within 0.1 eV of the edge.", "A density-of-states mass is that of one band with both spins which would hold as many carriers.", "Spin–orbit coupling on its heavy atoms can change the masses markedly.", "Real 4f levels, which are left out, can lie within the gap, and then take the place of a band edge.", "The moments are held in their order, which a real crystal may have lost at 300 K. Another order, even of nearly the same energy, can halve or double a heavy mass.", "These masses can depend strongly on the U, and with the same U two codes differed by a quarter in one of our tests. Real carriers in such a crystal may hop as small polarons, which are left out.", "Coordinates of k are in the reciprocal axes of the conventional cell.", "The remaining notes are on the crystal's structure and ground state.", "Pm is calculated as trivalent, with its 4f electrons held in the core, so their moment and levels are left out. Its PAW file is pslibrary's, regenerated with an added f projector that was set by agreement with VASP.", "In our tests on oxides, the gap in r²SCAN with a U missed measured ones by 0.5 eV on average, and was about as often too wide as too narrow.", "With spin–orbit coupling a gap in r²SCAN+U is usually too narrow, so it needn't be nearer the real one than the gap without.", "The ground state's values with spin–orbit coupling are our DFT code's without it, plus the changes that VASP finds in r²SCAN+U, since our DFT code can't add it with our PAW files that hold 4f electrons in the core.", "r²SCAN+U can choose the wrong magnetic order, or give one to a crystal that really has none."], "caution": "Some of these results are doubtful; see the notes after them.", "structure": {"cell": {"a": 5.136, "c": 10.053}, "sites": [["Pm", "2b", 0, 0, 0], ["Cr", "2c", "1/3", "2/3", 0.25], ["W", "2d", "2/3", "1/3", 0.25], ["O", "12i", 0.0093, 0.3726, 0.6433]], "relaxed_in": "r²SCAN+U (U = 1 eV on Cr and 3 eV on W)", "starting_structure": "a calculated one from the Alexandria database"}, "values": {"electron_mass_mₑ": 3.4, "electron_masses_by_direction_mₑ": {"in the ab plane": 5.5, "along c": 1.9}, "electron_density_of_states_mass_mₑ": 2.2, "effective_density_of_conduction_states_at_300_K_per_cm3": 8e+19, "conduction_bottom_at": "Γ", "distance_to_the_next_conduction_band_of_its_spin_eV": 0.15, "distance_to_the_conduction_bottom_of_the_other_spin_eV": 0.1, "hole_mass_mₑ": 5.9, "hole_masses_by_direction_mₑ": {"in the ab plane": 7.8, "along c": 4.0}, "hole_density_of_states_mass_mₑ": 8.2, "effective_density_of_valence_states_at_300_K_per_cm3": 5.9e+20, "valence_top_at": "near k = (0.65, −0.33, 0.39)", "distance_to_the_next_valence_band_of_its_spin_eV": 0.0, "distance_to_the_valence_top_of_the_other_spin_eV": 1.35}, "ground_state": {"method": "r²SCAN+U", "program": "our DFT code", "energy_above_hull_meV_per_atom": 18, "magnetic_order_without_4f_moments": "ferromagnetic", "kind_of_order_is_decided_in_this_method": false}, "notes_on_the_results": {"notes": ["Two bands of one spin meet at the valence top, to within 5 meV.", "The remaining notes are on the crystal's structure and ground state.", "The magnetic order is undecided, since the lowest states are too close to rank with confidence.", "The gap depends on the order: in r²SCAN+U and on the same k-points, another state, with opposed spins and no net moment, has a gap that is 0.10 eV wider.", "The ground state's band edges weren't searched for again with spin–orbit coupling, so its gap with that may be too wide."], "on_the_method": {"known_error": "We have no test on magnets or on bands as narrow as its electrons' and holes', whose masses depend strongly on the functional and the U, and whose real carriers often hop as small polarons."}}, "run_times": {"this_property": ["Our DFT code, r²SCAN+U single point with band energies, 6 runs (18 atoms, 256 k-points, spin-polarised): from 15 s (bands at 35 k-points) to 81 s (bands at 320 k-points) on 16 vCPUs (Intel Xeon), summing to 3.6 min.", "BoltzTraP2, band interpolation and Boltzmann transport (18 atoms, 17 bands, 320 irreducible k-points): 9 s on 4 vCPUs (Intel Xeon).", "Together these used 58 vCPU-minutes."]}}